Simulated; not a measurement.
{"formula": "Ca2Pb", "space_group": "Pnma", "property": "point defect", "of": {"defect": "Sn on Pb's site"}, "method": {"name": "HSE06 supercell at one k-point, with the atoms held where r²SCAN left them after a search in PBEsol, and corrected for its size", "program": "VASP 6.6.1, with our DFT code for the band gap and the permittivities, and pydefect 0.10.1 for the correction"}, "notes": ["Charges from +2 to −2 were calculated, in a supercell of 48 atoms whose images lie 12.5 Å apart. There, at one mean-value k-point, away from Γ, VASP relaxed 15 defect structures with PBEsol, and then, with r²SCAN, the best at each charge that the defect held. A relaxation stops, often at its first step in the second functional, once it is predicted to gain under 4 meV more in the first or 8 meV in the second, and that gain is counted. One that runs out of steps may have up to 50 meV left. The size correction (after Kumagai and Oba) uses a static permittivity of 23 to 28 by axis, from our DFT code's perturbation theory with r²SCAN. That functional gives this crystal a direct gap of only 0.31 eV, so the permittivity is a rough one, from a coarse k-mesh that avoids the points of high symmetry.", "An electron that might trap itself beside it wasn't sought. Only the nearest neighbours are listed, so longer bonds may be left out.", "The remaining notes are on the crystal's structure and ground state.", "The ground state's two gaps alone don't show whether spin–orbit coupling has inverted the bands.", "Without spin–orbit coupling, the gap in r²SCAN of a compound of Pb, Bi or Po can be far wider than the real one, as it is in PbTe and Bi₂Te₃.", "With spin–orbit coupling a gap in r²SCAN is usually too narrow, unless the bands are inverted, so it needn't be nearer the real one than the gap without."], "values": {"host_band_gap_eV": 0.36, "stable_charges": [0], "transition_levels": []}, "structure": {"cell": {"a": 7.991, "b": 5.111, "c": 9.581}, "sites": [["Ca", "4c", 0.021, 0.25, 0.184], ["Ca", "4c", 0.1575, 0.25, 0.5717], ["Pb", "4c", 0.2507, 0.25, 0.8928]], "relaxed_in": "r²SCAN", "starting_structure": "a calculated one from the Materials Project"}, "ground_state": {"method": "r²SCAN", "program": "our DFT code", "energy_above_hull_meV_per_atom": 0, "magnetic_order": "none"}, "notes_on_the_results": {"notes": ["VASP then ran HSE06 on one of the defect's structures and on the perfect cell, with the atoms held. Those are the states that were stable in r²SCAN or might become so, and the hybrid hasn't tested any other charge. The valence-band top is the perfect cell's highest level, moved by r²SCAN's step from its k-point to the true top, and the gap of 0.4 eV is HSE06's by our DFT code. These values leave out spin–orbit coupling, which narrows the ground state's gap by 0.12 eV.", "The defect is neutral at every Fermi level, with no level found in the gap. No positive state was found to be stable in the gap. No negative state was found to be stable in the gap.", "Counting from the valence-band top, the study from r²SCAN's energies, in the same gap, has no level in the gap.", "At a charge of 0, it has 9 Ca at 3.15 to 3.71 Å, where Pb had 9 Ca at 3.16 to 3.72 Å."], "on_the_method": {"known_error": "This sort of defect wasn't checked systematically, but donors' levels deeper than 0.1 eV were 0.3 eV from measured ones on average, and anion vacancies' 0.5 eV."}}, "run_times": {"this_property": ["Our DFT code, r²SCAN single point (12 atoms, 24 k-points): 11 s on 4 vCPUs (AMD EPYC).", "Our DFT code, HSE06 single point with band energies (12 atoms, 54 k-points, bands at 3 k-points): 3.8 min on 16 vCPUs (AMD EPYC).", "Our DFT code, r²SCAN single point with band energies (12 atoms, 54 k-points, bands at 4 k-points): 16 s on 4 vCPUs (AMD EPYC).", "Our DFT code, r²SCAN DFPT permittivity and Born charges with their ground state (12 atoms, 45 k-points): 4.2 min on 16 vCPUs (AMD EPYC).", "Our DFT code, r²SCAN DFPT Γ-point phonons with their ground state (12 atoms, 45 k-points): 14 min on 16 vCPUs (AMD EPYC).", "pydefect, finite-size charge corrections, 12 runs: 2 s each on 4 vCPUs (AMD EPYC), summing to 24 s.", "Its runs, timed or not, include those on the perfect crystal, and the semilocal search for the defect's structures."]}}